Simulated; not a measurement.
{"reaction": "RhBr3 → RhBr2 + Br", "what": "Loss of Br from rhodium tribromide as a radical, in the gas", "about": "Each species is calculated as one uncharged molecule in vacuum, in its lowest form found, whatever its form in a real solid, liquid or vapour. Molecules are chosen to fill series, and some have never been made.", "series": ["Loss of Br from MBr3 as a radical, in the gas", "Loss of X from RhX3 as a radical, in the gas", "Loss of Br from RhBrₙ as a radical, in the gas"], "method": {"program": "The DFT code, in Gaussian basis sets, with all electrons and scalar relativity (X2C).", "structures": "Shapes, conformers and spins were searched with the learned potential OrbMol-v2. The lowest few of each spin were then relaxed in PBE0-D3(BJ), which also gave the harmonic vibrations. That used x2c-TZVPPall on C and H, and the energies' basis on other atoms.", "energies": "Single points on those structures, each with a search for lower electronic states, in x2c-TZVPPall (quadruple zeta from K on) with added diffuse functions, and with no counterpoise correction. Open shells are unrestricted, and so is a singlet where that lowers it. Each species has the spin that is lowest in ωB97M-V, which is the main method. ωB97M(2) is a double hybrid. Its second-order term can fail badly for a partly filled d shell, above all in the first row.", "CCSD(T)": "On restricted Hartree–Fock orbitals, in x2c-TZVPPall, plus MP2's change on going to x2c-QZVPPall with added diffuse functions. Hf to Hg instead have cc-pwCVTZ-PP and cc-pwCVQZ-PP, with core potentials. The valence is correlated, with any shells just under it, and the rest is frozen. It isn't extrapolated to a complete basis. Where CCSD(T)'s reference wasn't Hartree–Fock's lowest determinant, both runs of MP2 kept that reference, by maximum overlap. ", "thermal_terms": "An ideal gas at 1 bar, of rigid rotors with PBE0-D3(BJ)'s unscaled harmonic vibrations. The entropy of modes under about 100 cm⁻¹ is damped by Grimme's formula. Only one conformer counts, so entropies and free energies of floppy molecules are rough. All the methods share these terms, and the spin–orbit shift.", "charges_and_bond_orders": "Intrinsic charges and spin populations come from the DFT code's own form of intrinsic atomic orbitals, and bond orders are Wiberg–Mayer indices in similar orbitals.", "spin_orbit_coupling": "Its shift is that of self-consistent two-component PBE0, in a triple-zeta basis with spin–orbit core potentials on heavy atoms. A light degenerate radical has its first-order lowering instead, and a free F, Cl or Br atom has its hydride's shift plus that lowering (an atom's from the DFT code's built-in PBE atom)."}, "check_against_measurements": "This reaction counts as unchecked, as the check had too few cases like it. On 30 measured transition metals' bond enthalpies (nearly all to F, Cl or methyl, and none of them to Zr or Hf), ωB97M-V is off by a mean of 18 kJ/mol (4.8%), and passes the marks that were set beforehand.", "check_of_the_search": "Of 139 random reactions that were searched again, with 2.5 times the effort and other random starts, 0 of 263 species and 2 of 32 saddles came out over 4 kJ/mol lower. The largest fall in a barrier was 41 kJ/mol (13%). The reaction enthalpies moved by a mean of 0.1 kJ/mol (0.04%). That leaves out 1 whose repeat hadn't ended.", "doubts": ["Some of these results are doubtful; see the notes after them."], "products_less_reactants": {"enthalpy_at_298_K_kJ_per_mol": {"ωB97M-V": 154.8, "PBE0-D3(BJ)": 172.5, "r²SCAN-D4": 201.5, "ωB97M(2)": 194.0, "CCSD(T)": 184.7}, "agreement": "The 5 values agree on its sign. They span 47 kJ/mol, or 30% of ωB97M-V's.", "its_parts_kJ_per_mol": {"ωB97M-V electronic energy": 172.8, "spin–orbit shift": -17.5, "PBE0-D3(BJ) zero-point energy": -2.7, "heating to 298 K": 2.1}, "PBE0-D3(BJ)_entropy_at_298_K_J_per_mol_K": 125, "ωB97M-V_Gibbs_energy_at_1_bar_kJ_per_mol": {"298 K": 118, "500 K": 92, "700 K": 66}, "D3(BJ)_dispersion's_part_of_PBE0's_value_kJ_per_mol": 8.5}, "the_broken_bond_in_PBE0-D3(BJ)": {"ligand": "Br", "distances_Å": {"Rh–Br": 2.287}, "bond_order": 0.92, "relaxed_force_constant_N_per_m": 244, "ligand's_intrinsic_charge_e": -0.2, "ligand's_Bader_charge_e": -0.22, "electronic_energy_to_part_the_unrelaxed_fragments_kJ_per_mol": 244, "their_relaxation_afterwards_kJ_per_mol": {"the rest": -54, "the ligand": 0}}, "ceilings_on_the_rate": {"method": "A rough ceiling, as no path was searched: the equilibrium constant, times the rate at which the two products would rejoin if every collision of hard spheres 5 Å across did so, and at most kT/h. A barrier to rejoining, a change of spin or the need to line up makes the real rate lower, perhaps by powers of ten. It's the forward rate alone, in the high-pressure limit, so a small molecule at a reactor's pressure can be far slower, and a surface far faster. The rates aren't checked against measurements, and an error of 10 kJ/mol changes one 8-fold at 300 °C. The methods share their entropies, whose error can be tenfold too, and isn't in the spread.", "200 °C": {"log10_of_the_rate_per_s": {"ωB97M-V": -0.8, "PBE0-D3(BJ)": -2.8, "r²SCAN-D4": -6.0, "ωB97M(2)": -5.1, "CCSD(T)": -4.1}, "spread_across_methods_in_powers_of_ten": 5.2, "in_ωB97M-V": {"set_by": "the products' parting", "ΔH_kJ_per_mol": 155, "log10_of_the_prefactor_of_exp(−ΔH/RT)_per_s": 16.3}}, "300 °C": {"log10_of_the_rate_per_s": {"ωB97M-V": 2.2, "PBE0-D3(BJ)": 0.5, "r²SCAN-D4": -2.1, "ωB97M(2)": -1.4, "CCSD(T)": -0.6}, "spread_across_methods_in_powers_of_ten": 4.3, "in_ωB97M-V": {"set_by": "the products' parting", "ΔH_kJ_per_mol": 155, "log10_of_the_prefactor_of_exp(−ΔH/RT)_per_s": 16.3}}, "400 °C": {"log10_of_the_rate_per_s": {"ωB97M-V": 4.3, "PBE0-D3(BJ)": 2.9, "r²SCAN-D4": 0.6, "ωB97M(2)": 1.2, "CCSD(T)": 1.9}, "spread_across_methods_in_powers_of_ten": 3.6, "in_ωB97M-V": {"set_by": "the products' parting", "ΔH_kJ_per_mol": 155, "log10_of_the_prefactor_of_exp(−ΔH/RT)_per_s": 16.3}}}, "species": [{"species": "RhBr3", "name": "rhodium tribromide", "formula": "Br3Rh", "spin": "singlet", "spins_tried": ["singlet", "triplet", "quintet"], "electronic_energies_of_other_low_spins_over_this_one_kJ_per_mol": {"triplet": {"ωB97M-V": 11.5, "PBE0-D3(BJ)": -6.4, "r²SCAN-D4": -15.2, "ωB97M(2)": 14.8}, "quintet": {"ωB97M-V": 37.4, "PBE0-D3(BJ)": 13.6, "r²SCAN-D4": -2.6, "ωB97M(2)": 43.6}}, "starts_relaxed": {"by the learned potential": 54, "by DFT, until clearly higher": 15}, "in_PBE0-D3(BJ)": {"bonds_to_the_centre": [{"ligand": "Br", "count": 3, "distances_Å": {"Rh–Br": 2.287}, "bond_order": 0.92, "relaxed_force_constant_N_per_m": 244, "ligand's_intrinsic_charge_e": -0.2}], "angles_degrees": {"Br–Rh–Br": [106]}, "centre's_charge_e": {"intrinsic": 0.6, "Bader": 0.65}, "dipole_moment_D": 1.39, "highest_filled_level_eV": -7.71, "orbital_gap_eV": 3.13, "zero_point_energy_kJ_per_mol": 6.5, "entropy_at_298_K_J_per_mol_K": 364, "strongest_harmonic_infrared_bands_[cm⁻¹,km/mol]": [[274, 4], [316, 39]], "atoms_Å": "Rh 0.000 0.000 0.000; Br 0.152 -0.663 -2.183; Br 2.062 0.816 0.559; Br -0.280 -1.911 1.224"}}, {"species": "RhBr2", "name": "rhodium dibromide", "formula": "Br2Rh", "spin": "quartet", "⟨S²⟩_in_ωB97M-V": 3.759, "spins_tried": ["doublet", "quartet"], "electronic_energies_of_other_low_spins_over_this_one_kJ_per_mol": {"broken-symmetry doublet (a mixture of spins, with ⟨S²⟩ = 1.76 in ωB97M-V)": {"ωB97M-V": 42.2, "PBE0-D3(BJ)": 32.6, "r²SCAN-D4": 23.5, "ωB97M(2)": 40.4}}, "starts_relaxed": {"by the learned potential": 18, "by DFT, until clearly higher": 6}, "in_PBE0-D3(BJ)": {"bonds_to_the_centre": [{"ligand": "Br", "count": 2, "distances_Å": {"Rh–Br": 2.334}, "bond_order": 0.89, "relaxed_force_constant_N_per_m": 207, "ligand's_intrinsic_charge_e": -0.38}], "angles_degrees": {"Br–Rh–Br": [180]}, "centre's_charge_e": {"intrinsic": 0.76, "Bader": 0.77}, "centre's_intrinsic_spin_population": 2.37, "dipole_moment_D": 0.0, "highest_filled_level_eV": -8.11, "orbital_gap_eV": 3.36, "zero_point_energy_kJ_per_mol": 3.8, "entropy_at_298_K_J_per_mol_K": 314, "strongest_harmonic_infrared_bands_[cm⁻¹,km/mol]": [[330, 96]], "atoms_Å": "Rh 0.000 0.000 0.000; Br 2.191 -0.167 0.786; Br -2.192 0.165 -0.785"}}, {"species": "Br", "name": "bromine atom", "formula": "Br", "smiles": "[Br]", "spin": "doublet", "⟨S²⟩_in_ωB97M-V": 0.752}], "notes_on_the_results": {"doubts": ["ωB97M-V's reaction energy is 30 kJ/mol below CCSD(T)'s 203 (both electronic), so the main value is unsure.", "The methods disagree on the spin of RhBr3: the triplet is lower in PBE0-D3(BJ) and r²SCAN-D4. Every value is for the singlet.", "The methods disagree on the spin of RhBr3: the quintet is lower in r²SCAN-D4. Every value is for the singlet.", "The DFT code warned of RhBr2 in CCSD(T) (reference not lowest), so that method's value is less sure."]}, "run_times": ["search over shapes, conformers and spins, with the learned potential OrbMol-v2, 2 runs (3 to 4 atoms): 13 to 29 s each on 4 vCPUs (AMD EPYC).", "PBE0-D3(BJ) relaxations and vibrations, in the DFT code, 3 runs (1 to 4 atoms): 7 to 11,220 s each on 4 vCPUs (AMD EPYC, Intel Xeon).", "single points in four functionals, with PBE0's charges and bond orders, in the DFT code, 6 runs (1 to 4 atoms): 12 to 645 s each on 4 vCPUs (AMD EPYC, Intel Xeon).", "PBE0 single points without and with spin–orbit coupling, in the DFT code, 3 runs (2 to 4 atoms): 3 to 120 s each on 4 vCPUs (AMD EPYC).", "CCSD(T) in a triple-zeta basis, and MP2 in a quadruple-zeta one, in the DFT code (4 atoms): 84 s on 16 vCPUs (AMD EPYC).", "CCSD(T) in a triple-zeta basis, and MP2 in a quadruple-zeta one, in the DFT code, 2 runs (3 atoms): 184 to 287 s each on 8 vCPUs (AMD EPYC).", "CCSD(T) in a triple-zeta basis, and MP2 in a quadruple-zeta one, in the DFT code (1 atoms): 4 s on 4 vCPUs (AMD EPYC).", "PBE0-D3(BJ) single points of the two unrelaxed fragments, in the DFT code (3 atoms): 21 s on 4 vCPUs (AMD EPYC)."]}